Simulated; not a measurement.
{"formula": "K2CuCl4·2H2O", "space_group": "P4_2/mnm", "property": "electric field gradients and quadrupole couplings", "method": {"name": "r²SCAN+U (U = 3 eV on Cu)", "program": "dft", "known_error": "In our tests on 74 crystals, none a known magnet or with a U, 83 quadrupole couplings lay typically 10% from the measured ones, but small ones can be far off, and in four salts with nearly degenerate d orbitals Fe's Mössbauer splittings were mostly 1.6 to 3 times too large."}, "notes": ["The gradients are for atoms at rest. Vzz is the tensor's principal value of largest size. A coupling is the size of eQVzz/h, for the isotope's tabulated quadrupole moment Q (Stone, IAEA, INDC(NDS)-0833, 2021). A site's number counts its element's sites in the structure's order.", "The gradients are those of the magnetic state, whose order, uneven filling of the orbitals or slight distortion can give a site a gradient or an asymmetry that the structure's symmetry forbids. Where it makes a site's atoms differ, the largest is given. An NQR line leaves out the hyperfine field of that order, which would split it.", "Our tests had no ²H. Where water or a CH₃, NH₃ or NH₄ group turns, a measured coupling is an average, and can be far smaller.", "The remaining notes are on the crystal's structure and ground state.", "In our tests on five chlorides and bromides, the gap in r²SCAN with a U was up to 1.5 eV too narrow.", "r²SCAN+U can choose the wrong magnetic order, or give one to a crystal that really has none."], "caution": "The crystal's structure or ground state is in some doubt; see the notes after the results.", "structure": {"cell": {"a": 7.428, "c": 7.885}, "sites": [["K", "4d", 0, 0.5, 0.25], ["Cu", "2a", 0, 0, 0], ["O", "4e", 0, 0, 0.2477], ["H", "8j", 0.0758, 0.0758, 0.3205], ["Cl", "4f", 0.217, 0.217, 0], ["Cl", "4g", 0.2757, 0.7243, 0]], "relaxed_in": "r²SCAN+U (U = 3 eV on Cu)", "starting_structure": "a measured one from the Crystallography Open Database"}, "values": {"sites": {"K": {"Vzz_1e21_V_per_m2": 0.116, "asymmetry": 0.0, "isotope": "39K", "quadrupole_coupling_size_MHz": 0.17, "highest_NQR_line_MHz": 0.085}, "Cu": {"Vzz_1e21_V_per_m2": -16.7, "asymmetry": 0.2, "Vzz_axis": "at right angles to c", "isotope": "63Cu", "quadrupole_coupling_size_MHz": 89.0, "highest_NQR_line_MHz": 44.8}, "O": {"Vzz_1e21_V_per_m2": -16.1, "asymmetry": 0.43, "isotope": "17O", "quadrupole_coupling_size_MHz": 9.95, "highest_NQR_line_MHz": 2.89}, "H": {"Vzz_1e21_V_per_m2": 3.43, "asymmetry": 0.15, "isotope": "2H", "quadrupole_coupling_size_MHz": 0.237, "highest_NQR_line_MHz": 0.186}, "Cl1": {"Vzz_1e21_V_per_m2": 10.6, "asymmetry": 0.19, "isotope": "35Cl", "quadrupole_coupling_size_MHz": 20.9, "highest_NQR_line_MHz": 10.5}, "Cl2": {"Vzz_1e21_V_per_m2": -2.13, "asymmetry": 0.59, "isotope": "35Cl", "quadrupole_coupling_size_MHz": 4.21, "highest_NQR_line_MHz": 2.23}}}, "ground_state": {"method": "r²SCAN+U", "program": "dft", "energy_above_hull_meV_per_atom": 2, "magnetic_order": "ferromagnetic", "kind_of_order_is_decided_in_this_method": false}, "notes_on_the_results": {"notes": ["By Löwdin's projections, Cu's d orbitals hold 9.29 electrons, and dxy + dx²−y² − (dxz + dyz)/2 − dz² is −0.65, with z along the axis of Vzz. These counts move charge from anions to cations, so they compare only between sites with like neighbours, and to about 0.03 electron. A positive imbalance makes Vzz more positive, but uneven p orbitals, which aren't counted, often outweigh it.", "The remaining notes are on the crystal's structure and ground state.", "The magnetic order is undecided, since the lowest states are too close to rank with confidence.", "The gap depends on the order: in r²SCAN+U and on the same k-points, another state, with opposed spins and no net moment, has a gap that is 0.10 eV wider.", "The electrons with a U may settle in several states, and this is the lowest that a search found in this cell."]}, "run_times": {"this_property": ["r²SCAN+U single point with electric field gradients (26 atoms, 128 k-points, spin-polarised): 35 s on 16 vCPUs (AMD EPYC).", "r²SCAN+U single point (26 atoms, 128 k-points, spin-polarised): 33 s on 16 vCPUs (AMD EPYC).", "Together these used 18 vCPU-minutes."]}}